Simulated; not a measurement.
{"formula": "Ti2Zn", "space_group": "Cmcm", "property": "magnetic moments under pressure", "method": {"name": "r²SCAN, from cells of slightly less and more volume with the shape and atoms relaxed, at 0 K", "program": "dft", "known_error": "In our tests of r²SCAN on three strongly magnetic metals, the net moment's fall with pressure was within 12% of the measured one in two of them, but three times too small in YFe₂, and in 29 crystals whose d ln m/d ln V was 1 or more, another meta-GGA found no magnetic order in half, and typically differed by a factor of two in the rest."}, "notes": ["The remaining notes are on the crystal's structure and ground state.", "r²SCAN can give a metal moments that are too large, or that the real one lacks, and can choose the wrong order."], "caution": "Some of these results are doubtful; see the notes after them.", "values": {"log_moment_slope_with_log_volume": 3.95, "hydrostatic_bulk_modulus_GPa": 109}, "structure": {"cell": {"a": 2.815, "b": 14.898, "c": 4.594}, "sites": [["Ti", "4c", 0, 0.1101, 0.25], ["Ti", "4c", 0, 0.7821, 0.25], ["Zn", "4c", 0, 0.4486, 0.25]], "relaxed_in": "r²SCAN", "starting_structure": "a calculated one from the Open Quantum Materials Database"}, "ground_state": {"method": "r²SCAN", "program": "dft", "energy_above_hull_meV_per_atom": 31, "magnetic_order": "antiferromagnetic"}, "notes_on_the_results": {"notes": ["With 2% less and more volume (steps of 0.02 in ln V), and the shape and atoms relaxed, in the same magnetic order, the pressure changes by +2.28 and −2.09 GPa, which is a bulk modulus of 109 GPa. Each 1% of volume changes a by 0.27%, b by 0.37% and c by 0.37%.", "The integral of the spin density's size, which is 0.38 μB per atom, changes by −7.59% when squeezed and by +8.20% when stretched, so d ln m/d ln V is 3.95.", "Its elastic constants didn't settle whether the structure is mechanically stable, and these results are for it with its symmetry kept.", "The remaining notes are on the crystal's structure and ground state.", "The crystal lies 31 meV per atom above another structure of this formula, one from the Materials Project in space group I4/mmm."]}, "run_times": {"this_property": ["r²SCAN relaxation in a fixed cell, 8 runs (6 atoms, 972 k-points, spin-polarised): from 15 s (2 steps) to 52 s (3 steps) on 16 vCPUs, summing to 5.2 min."]}}